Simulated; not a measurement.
{"formula": "FrMnFeF6", "space_group": "Imma", "property": "Bader charges", "method": {"name": "r²SCAN+U (U = 1.7 eV on Mn and 2.5 eV on Fe), with Bader's analysis of the density", "program": "our DFT code", "known_error": "In our tests on over 100 crystals, our DFT code's and VASP's mean charges of an element differed by 0.01 e in the median, and by about 0.3 e at most, in perchlorates, where our DFT code's match a calculation with all the electrons."}, "notes": ["Sites are numbered by element in the order of the structure's list, and are given only where an element's atoms differ by 0.05 e or more.", "A Bader charge is not an oxidation state: in a salt it's usually smaller, and in an alloy it also counts how the atoms share the space.", "Our own script averages the atoms' charges, and gives any maximum of the density on a bond between two like atoms of a non-metal or metalloid to those atoms.", "The values leave out spin–orbit coupling.", "The remaining notes are on the crystal's structure and ground state.", "Nearly all the compounds of Fr from which the hull is built are copies of like elements' compounds, so a missing competing phase is likelier than usual.", "In our tests on five chlorides and bromides, the gap in r²SCAN with a U was up to 1.5 eV too narrow. We have tested no fluoride, whose gap may be several eV too narrow.", "r²SCAN+U can choose the wrong magnetic order, or give one to a crystal that really has none."], "values": {"mean_charges_e": {"Fr": 0.96, "Mn": 1.69, "Fe": 2.12, "F": -0.8}, "charges_of_unlike_sites_e": {"F1": -0.83, "F2": -0.78, "F3": -0.79}, "mean_basin_volumes_Å3": {"Fr": 42.7, "Mn": 9.6, "Fe": 7.2, "F": 15.2}}, "structure": {"cell": {"a": 7.544, "b": 7.519, "c": 10.63}, "sites": [["Fr", "4e", 0, 0.25, 0.6251], ["Mn", "4c", 0.25, 0.25, 0.25], ["Fe", "4a", 0, 0, 0], ["F", "4e", 0, 0.25, 0.3294], ["F", "4e", 0, 0.25, 0.9434], ["F", "16j", 0.1818, 0.0461, 0.1229]], "relaxed_in": "r²SCAN+U (U = 1.7 eV on Mn and 2.5 eV on Fe)", "starting_structure": "a guess, made by putting other elements into another crystal's structure, with its cell estimated from like compounds, by learned potentials and a fit to DFT's volumes"}, "ground_state": {"method": "r²SCAN+U", "program": "our DFT code", "energy_above_hull_meV_per_atom": 0, "magnetic_order": "ferrimagnetic"}, "run_times": {"this_property": ["Our DFT code, r²SCAN+U single point with Bader charges (18 atoms, 5×5×5 k-mesh, spin-polarised): 46 s on 16 vCPUs (Intel Xeon)."]}}